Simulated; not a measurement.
{"formula": "YAgGa", "space_group": "Imm2", "property": "relaxed structure and formation energy", "method": {"name": "r²SCAN", "program": "dft", "known_error": "On alloys and other crystals with few anions or none in our tests, it missed measured formation enthalpies by 0.05 eV per atom and volumes by 1.5% on average. Its competing phases and elements may have used any of our builds. Put on one zero, their energies agreed within 0.13 meV per atom in nine of ten, but about one magnetic run in fifty ended in another state."}, "notes": ["A learned potential took the relaxation's first steps, and DFT finished it. No distortion of lower symmetry was looked for, except any that an order of spins or orbitals brings, so the crystal may be unstable against one.", "The hull is built from a list of measured and predicted phases of these elements, in the same method. Most of those were relaxed by a learned potential and then loosely by DFT, which in a few left the potential's cell as it was.", "In our tests the cohesive energies of 22 transition metals missed by 0.4 eV per atom on average, and a compound carries its elements' errors in proportion.", "The states at the Fermi level are averaged over about 0.1 eV.", "A label such as Y1 counts that element's sites, in the structure's order.", "The formation energy is relative to hcp Y (ferromagnetic in r²SCAN, unlike the real metal; the moments lower that metal by about 40 meV per Y atom), fcc Ag and α-Ga."], "caution": "Some of these results are doubtful; see the notes after them.", "structure": {"cell": {"a": 4.554, "b": 7.031, "c": 7.834}, "sites": [["Y", "2a", 0, 0, 0], ["Y", "2b", 0, 0.5, 0.0529], ["Ag", "4d", 0, 0.2212, 0.3614], ["Ga", "4d", 0, 0.3002, 0.6934]], "relaxed_in": "r²SCAN", "before_relaxation": {"source": "a guess, made by putting other elements into another crystal's structure, and relaxing or resizing it with learned potentials", "space_group": "Imm2", "cell": {"a": 4.536, "b": 7.098, "c": 7.773}, "sites": [["Y", "2a", 0, 0, 0], ["Y", "2b", 0, 0.5, 0.0617], ["Ag", "4d", 0, 0.2171, 0.3666], ["Ga", "4d", 0, 0.3021, 0.6975]]}}, "values": {"formation_energy_eV_per_atom": -0.574, "energy_above_hull_meV_per_atom": 0, "cohesive_energy_eV_per_atom": 3.85, "band_gap_eV": 0.0, "states_at_fermi_level_per_eV_per_atom": 0.37, "unenhanced_sommerfeld_coefficient_mJ_per_K2_per_mol_of_atoms": 0.87, "density_g_per_cm3": 7.06, "volume_Å3_per_atom": 20.91, "magnetic_order": "none", "dimensions_of_bonding": 3, "is_polar": true, "nearest_neighbours_Å": {"Ag–Ga": 2.63, "Y–Ga": 3.07, "Y–Ag": 3.11}, "neighbours": {"Y1": "6 Ga (4 at 3.07 and 2 at 3.20 Å), 6 Ag (4 at 3.20 and 2 at 3.23 Å) and 2 Y at 3.54 Å", "Y2": "6 Ag (2 at 3.11 and 4 at 3.14 Å), 6 Ga (2 at 3.15 and 4 at 3.29 Å) and 2 Y at 3.54 Å", "Ag": "3 Ga (2 at 2.63 and 1 at 2.66 Å), 1 Ag at 3.11 Å and 6 Y at 3.11 to 3.23 Å", "Ga": "3 Ag (2 at 2.63 and 1 at 2.66 Å), 1 Ga at 2.81 Å and 6 Y at 3.07 to 3.29 Å"}, "lowest_mixture_of_other_formulas": [{"formula": "YAg2", "space_group": "I4/mmm", "share_of_atoms": 0.5, "formation_energy_eV_per_atom": -0.315, "structure_is_from": "the Materials Project"}, {"formula": "YGa2", "space_group": "P6/mmm", "share_of_atoms": 0.5, "formation_energy_eV_per_atom": -0.773, "structure_is_from": "the Materials Project"}], "energy_above_that_mixture_meV_per_atom": -29}, "notes_on_the_results": {"notes": ["Learned potentials relaxed some other structures of this formula and put them higher, and DFT didn't calculate them, so one may still be lower. The nearest is in space group C2/m, and is estimated to lie about 30 meV per atom higher.", "The relaxed crystal is itself among the listed phases, one built by analogy with a form of CeAgGa.", "No lower state came from starting with parallel or opposed spins."]}, "run_times": {"relaxation_and_ground_state": ["The learned potential PET-MAD, first guess at the structure, which DFT may not use (6 atoms): 10 s on 4 vCPUs (Intel Xeon).", "r²SCAN single point, 10 runs: from 9 s (6 atoms, 288 k-points, light settings) to 47 s (12 atoms, 144 k-points, spin-polarised, light settings) on 4 vCPUs (AMD EPYC), summing to 3.5 min.", "r²SCAN single point, 2 runs (12 atoms, 144 k-points, spin-polarised, light settings): 18 to 23 s each on 16 vCPUs (AMD EPYC).", "r²SCAN relaxation (6 atoms, 320 k-points, 5 steps): 20 s on 4 vCPUs (AMD EPYC).", "r²SCAN single point with band energies (6 atoms, 360 k-points, bands at 317 k-points): 13 s on 16 vCPUs (AMD EPYC).", "Together these used 31 vCPU-minutes."]}}